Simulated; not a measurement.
{"formula": "Pd5CuAl4", "space_group": "P4/mmm", "property": "relaxed structure and formation energy", "method": {"name": "r²SCAN", "program": "dft", "known_error": "On alloys and other crystals with few anions or none in our tests, it missed measured formation enthalpies by 0.05 eV per atom and volumes by 1.5% on average. Its competing phases and elements may have used any of our builds. Put on one zero, their energies agreed within 0.13 meV per atom in nine of ten, but about one magnetic run in fifty ended in another state."}, "notes": ["A learned potential took the relaxation's first steps, and DFT finished it. No distortion of lower symmetry was looked for, except any that an order of spins or orbitals brings, so the crystal may be unstable against one.", "The hull is built from a list of measured and predicted phases of these elements, in the same method. Most of those were relaxed by a learned potential and then loosely by DFT, which in a few left the potential's cell as it was.", "In our tests the cohesive energies of 22 transition metals missed by 0.4 eV per atom on average, and a compound carries its elements' errors in proportion.", "The states at the Fermi level are averaged over about 0.1 eV.", "A label such as Pd1 counts that element's sites, in the structure's order.", "The formation energy is relative to fcc Pd (ferromagnetic in r²SCAN, unlike the real metal; the moments lower that metal by about 10 meV per Pd atom), fcc Cu and fcc Al.", "Our list of phases has no other structure of this formula, so none was compared."], "structure": {"cell": {"a": 3.052, "c": 14.992}, "sites": [["Pd", "1a", 0, 0, 0], ["Pd", "2g", 0, 0, 0.2032], ["Pd", "2g", 0, 0, 0.4001], ["Cu", "1d", 0.5, 0.5, 0.5], ["Al", "2h", 0.5, 0.5, 0.1019], ["Al", "2h", 0.5, 0.5, 0.3067]], "relaxed_in": "r²SCAN", "before_relaxation": {"source": "a calculated one from the Alexandria database", "space_group": "P4/mmm", "cell": {"a": 3.117, "c": 14.801}, "sites": [["Pd", "1a", 0, 0, 0], ["Pd", "2g", 0, 0, 0.2026], ["Pd", "2g", 0, 0, 0.3993], ["Cu", "1d", 0.5, 0.5, 0.5], ["Al", "2h", 0.5, 0.5, 0.1012], ["Al", "2h", 0.5, 0.5, 0.3061]]}}, "values": {"formation_energy_eV_per_atom": -0.78, "energy_above_hull_meV_per_atom": 32, "cohesive_energy_eV_per_atom": 4.66, "band_gap_eV": 0.0, "states_at_fermi_level_per_eV_per_atom": 0.33, "unenhanced_sommerfeld_coefficient_mJ_per_K2_per_mol_of_atoms": 0.77, "density_g_per_cm3": 8.37, "volume_Å3_per_atom": 13.97, "magnetic_order": "none", "dimensions_of_bonding": 3, "is_polar": false, "nearest_neighbours_Å": {"Pd–Al": 2.57, "Pd–Cu": 2.63}, "neighbours": {"Pd1": "8 Al at 2.64 Å and 6 Pd at 3.05 Å", "Pd2": "8 Al (4 at 2.64 and 4 at 2.66 Å) and 6 Pd (1 at 2.95 and 5 at 3.05 Å)", "Pd3": "4 Al at 2.57 Å, 4 Cu at 2.63 Å and 6 Pd (1 at 2.95, 1 at 3.00 and 4 at 3.05 Å)", "Cu": "8 Pd at 2.63 Å, 2 Al at 2.90 Å and 4 Cu at 3.05 Å", "Al1": "8 Pd at 2.64 Å and 6 Al (5 at 3.05 and 1 at 3.07 Å)", "Al2": "8 Pd (4 at 2.57 and 4 at 2.66 Å), 1 Cu at 2.90 Å and 5 Al (4 at 3.05 and 1 at 3.07 Å)"}, "lowest_mixture_of_other_formulas": [{"formula": "PdAl", "space_group": "P2_13", "share_of_atoms": 0.6, "formation_energy_eV_per_atom": -0.926, "structure_is_from": "the Materials Project"}, {"formula": "Pd2CuAl", "space_group": "I4/mmm", "share_of_atoms": 0.4, "formation_energy_eV_per_atom": -0.64, "structure_is_from": "OQMD"}], "energy_above_that_mixture_meV_per_atom": 32}, "notes_on_the_results": {"notes": ["The relaxed crystal is itself among the listed phases, one from Alexandria.", "No lower state came from starting with parallel spins."]}, "run_times": {"relaxation_and_ground_state": ["The learned potential PET-MAD, first guess at the structure, which DFT may not use (10 atoms): 11 s on 4 vCPUs (AMD EPYC).", "r²SCAN single point, 5 runs (10 atoms): from 10 s (64 k-points, spin-polarised) to 17 s (676 k-points) on 4 vCPUs (AMD EPYC), summing to 64 s.", "r²SCAN relaxation (10 atoms, 288 k-points, 6 steps): 21 s on 4 vCPUs (AMD EPYC).", "r²SCAN relaxation (10 atoms, 676 k-points, 4 steps): 14 s on 16 vCPUs (AMD EPYC).", "r²SCAN single point with band energies (10 atoms, 324 k-points, bands at 162 k-points): 10 s on 16 vCPUs (AMD EPYC).", "Together these used 13 vCPU-minutes."]}}